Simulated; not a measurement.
{"formula": "Zr2WRu5B2", "space_group": "P4/mbm", "property": "orbital make-up of the electronic states", "method": {"name": "r²SCAN, with Löwdin's projections of the states", "program": "our DFT code", "known_error": "In our tests on 61 crystals, our DFT code and VASP agreed within 0.05 eV on a centre and 1 point on a share nine times in ten, but another choice of orbitals often changes a share by 10 to 60% of itself, and typically moves a centre by 0.1 eV, or by 0.3 for an early metal's d and 0.7 for a metal's p."}, "notes": ["Our DFT code projects the states on free atoms' orbitals, made orthogonal by Löwdin's method, and our own script averages over energy, so counts and shares are approximate.", "A shell's centre is the mean energy of the middle 80% of its filled states, over all its element's atoms, and its marks are the means around their 10% and 90% points. Its count includes its share of the bonds, so a formally empty shell has one too.", "Energies are from the Fermi level, and states are counted down to −12 eV, or −17 for Zr 4d, W 5d and B 2p. A shell may have gaps between its marks, so its centre is a mean and needn't be a level. Weight in a distant band can pull a mark far out, and the centre too.", "Densities of states are of both spins, and are converged to about 5%, except beside narrow peaks and in dips. Those at the Fermi level are averaged over about 0.1 eV, so beside a steep edge they take in its tail.", "The rest of the states lies in shells that aren't named, such as most elements' outer s, or in no orbital, as between the atoms. Most metals' empty p shells aren't projected on, so their neighbours' counts and shares take in part of that weight.", "These states are calculated without spin–orbit coupling, which would split W 5d."], "values": {"filled_shells": {"Zr 4d": {"electrons_per_atom": 2.9, "centre_eV": -3.01, "lower_mark_eV": -5.8, "upper_mark_eV": -0.9}, "W 5d": {"electrons_per_atom": 4.6, "centre_eV": -3.69, "lower_mark_eV": -5.5, "upper_mark_eV": -1.5}, "Ru 4d": {"electrons_per_atom": 7.2, "centre_eV": -3.2, "lower_mark_eV": -5.7, "upper_mark_eV": -1.2}, "B 2p": {"electrons_per_atom": 2.5, "centre_eV": -4.4, "lower_mark_eV": -6.3, "upper_mark_eV": -1.5}}, "states_at_the_fermi_level_per_eV_per_atom": 0.22, "mean_states_per_eV_per_atom_in_ranges_from_the_fermi_level": {"−1.5 to 0 eV": 0.55, "−0.3 to 0 eV": 0.18, "0 to 0.3 eV": 0.32, "0 to 1.5 eV": 0.7}, "shares_at_the_fermi_level_percent": {"Ru 4d": 37, "Zr 4d": 34, "W 5d": 14, "B 2p": 4, "the rest": 12}, "states_at_the_fermi_level_per_eV_per_atom_of_its_element": {"Zr 4d": 0.37, "W 5d": 0.31, "Ru 4d": 0.16, "B 2p": 0.039}}, "structure": {"cell": {"a": 9.433, "c": 3.062}, "sites": [["Zr", "4g", 0.1758, 0.6758, 0], ["W", "2a", 0, 0, 0], ["Ru", "2c", 0, 0.5, 0.5], ["Ru", "8j", 0.0705, 0.2162, 0.5], ["B", "4g", 0.3793, 0.8793, 0]], "relaxed_in": "r²SCAN", "starting_structure": "a calculated one from the Alexandria database"}, "ground_state": {"method": "r²SCAN", "program": "our DFT code", "energy_above_hull_meV_per_atom": 0, "magnetic_order": "none"}, "notes_on_the_results": {"notes": ["Within 1.5 eV of the Fermi level the density of states, per eV and atom and averaged over about 0.1 eV, is highest (1.19) at +1.05 eV. Within 1.5 eV of the Fermi level it is lowest (0.17) at −0.25 eV."]}, "run_times": {"this_property": ["Our DFT code, r²SCAN single point with density of states (20 atoms, 192 k-points, 1,029-point k-mesh for the density of states): 59 s on 16 vCPUs (Intel Xeon)."]}}